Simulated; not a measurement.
{"series": "Crystals in P6_3/mcm with 4+6 Zr and 2+6 X in the primitive cell: Hall coefficients", "what_changes": "the element X, and at times its site or the structure's type", "about": "These values are gathered from the members' own records, and the series may have further members that aren't given here. A pair of members is compared in the methods that have both. The methods disagree on it if two put it in opposite orders, each by more than any stated margin, and it's otherwise too close to tell if one is within that margin. Signs are counted likewise. A percentage is null where the mean size is within the margin. Agreement between methods doesn't show that they're right.", "quantities": [{"quantity": "the mean weak-field Hall coefficient at 295 K, for equal mean free paths, in 1e-10 m³/C", "methods_and_checks": ["Plane-wave PAW DFT, on perfect crystals at zero pressure, some of which may really be disordered, or stable only at another pressure or temperature. The main method is r²SCAN. Every method takes the main one's 0 K lattice. The transport is semiclassical, and the scattering isn't calculated: all states are assumed to have equal paths. The mean is a third of the Hall tensor's trace, and is negative for electrons. Our Hall coefficients missed their lab check, which was fixed beforehand for equal paths. In 15 nonmagnetic compounds at room temperature, two of them silicides and none an aluminide, the main method's differed from the measured ones by a median 59%, with one sign wrong, and 5 of 14 elements' signs were wrong too. For equal times the compounds' differed by 57%, with no sign wrong. With the phonons' own scattering they differed by 39%, with no sign wrong, in the 14 that gave a value. Most of the measurements are of films or were read off figures, and three doubtful ones were left out. Other studies of three of our worst misses, which we looked for only afterwards, differ from those used by up to tenfold and lie nearer to ours, so these figures may overstate our errors up to twofold."], "members": [{"member": "Zr5Al4 (P6_3/mcm)", "note": "In HSE06 the program warned of a possible lower state, with a gap or unpaired spins, though true metals can get that warning too. None was searched for. In r²SCAN its ρλ differs 2.5-fold between directions, so a polycrystal's Hall coefficient can lie far from this mean.", "r²SCAN": 3.44, "PBEsol": 3.43, "LAK": 3.45, "HSE06": 2.03, "r²SCAN with spin–orbit coupling": 3.48}, {"member": "Zr5Sn4 (P6_3/mcm)", "note": "In HSE06 the program warned of a possible lower state, with a gap or unpaired spins, though true metals can get that warning too. None was searched for. In r²SCAN its bands' parts of the mean Hall coefficient for equal paths nearly cancel, so unequal scattering could change even its sign. In r²SCAN its ρλ differs 2.2-fold between directions, so a polycrystal's Hall coefficient can lie far from this mean.", "r²SCAN": 3.42, "PBEsol": 3.97, "LAK": 3.63, "HSE06": 2.56, "r²SCAN with spin–orbit coupling": 3.7}, {"member": "Zr5Sb4 (P6_3/mcm)", "note": "In HSE06 the program warned of a possible lower state, with a gap or unpaired spins, though true metals can get that warning too. None was searched for. The mean Hall coefficient's sign depends on the scattering: r²SCAN's for equal paths is the opposite of that for equal times, and so may be wrong. In r²SCAN its bands' parts of the mean Hall coefficient for equal paths nearly cancel, so unequal scattering could change even its sign. In r²SCAN its ρλ differs 2.1-fold between directions, so a polycrystal's Hall coefficient can lie far from this mean.", "r²SCAN": 1.36, "PBEsol": 1.59, "LAK": 0.963, "HSE06": 0.414, "r²SCAN with spin–orbit coupling": 0.537}], "agreement": {"margin": 0.05, "all methods": {"on_each_member's_sign": {"agree": 3, "disagree": 0}, "on_each_pair's_order": {"agree": 2, "disagree": 0, "too_close_to_tell": 1}}, "PBEsol against r²SCAN": {"on_each_member's_sign": {"agree": 3, "disagree": 0}, "on_each_pair's_order": {"agree": 2, "disagree": 0, "too_close_to_tell": 1}, "mean_difference": 0.257, "mean_absolute_difference_as_percent_of_the_mean_size": 9.6, "mean_absolute_difference_in_changes_between_members_as_percent_of_their_mean_size": 26.9}, "LAK against r²SCAN": {"on_each_member's_sign": {"agree": 3, "disagree": 0}, "on_each_pair's_order": {"agree": 2, "disagree": 0, "too_close_to_tell": 1}, "mean_difference": -0.059, "mean_absolute_difference_as_percent_of_the_mean_size": 7.5, "mean_absolute_difference_in_changes_between_members_as_percent_of_their_mean_size": 29.2}, "HSE06 against r²SCAN": {"on_each_member's_sign": {"agree": 3, "disagree": 0}, "on_each_pair's_order": {"agree": 2, "disagree": 0, "too_close_to_tell": 1}, "mean_difference": -1.07, "mean_absolute_difference_as_percent_of_the_mean_size": 39.1, "mean_absolute_difference_in_changes_between_members_as_percent_of_their_mean_size": 26.4}, "r²SCAN with spin–orbit coupling against r²SCAN": {"on_each_member's_sign": {"agree": 3, "disagree": 0}, "on_each_pair's_order": {"agree": 2, "disagree": 0, "too_close_to_tell": 1}, "mean_difference": -0.168, "mean_absolute_difference_as_percent_of_the_mean_size": 13.9, "mean_absolute_difference_in_changes_between_members_as_percent_of_their_mean_size": 53.0}}}, {"quantity": "the mean weak-field Hall coefficient at 295 K, for equal relaxation times, in 1e-10 m³/C", "methods_and_checks": ["Plane-wave PAW DFT, on perfect crystals at zero pressure, some of which may really be disordered, or stable only at another pressure or temperature. The main method is r²SCAN. Every method takes the main one's 0 K lattice. The transport is semiclassical, and the scattering isn't calculated: all states are assumed to have equal times. The mean is a third of the Hall tensor's trace, and is negative for electrons. Our Hall coefficients missed their lab check, which was fixed beforehand for equal paths. In 15 nonmagnetic compounds at room temperature, two of them silicides and none an aluminide, the main method's differed from the measured ones by a median 59%, with one sign wrong, and 5 of 14 elements' signs were wrong too. For equal times the compounds' differed by 57%, with no sign wrong. With the phonons' own scattering they differed by 39%, with no sign wrong, in the 14 that gave a value. Most of the measurements are of films or were read off figures, and three doubtful ones were left out. Other studies of three of our worst misses, which we looked for only afterwards, differ from those used by up to tenfold and lie nearer to ours, so these figures may overstate our errors up to twofold."], "members": [{"member": "Zr5Al4 (P6_3/mcm)", "note": "In HSE06 the program warned of a possible lower state, with a gap or unpaired spins, though true metals can get that warning too. None was searched for. In r²SCAN its ρλ differs 2.5-fold between directions, so a polycrystal's Hall coefficient can lie far from this mean.", "r²SCAN": 3.51, "PBEsol": 4.2, "LAK": 3.41, "HSE06": 2.36, "r²SCAN with spin–orbit coupling": 3.73}, {"member": "Zr5Sn4 (P6_3/mcm)", "note": "In HSE06 the program warned of a possible lower state, with a gap or unpaired spins, though true metals can get that warning too. None was searched for. In r²SCAN its bands' parts of the mean Hall coefficient for equal paths nearly cancel, so unequal scattering could change even its sign. In r²SCAN its ρλ differs 2.2-fold between directions, so a polycrystal's Hall coefficient can lie far from this mean.", "r²SCAN": 2.54, "PBEsol": 3.23, "LAK": 2.94, "HSE06": 1.87, "r²SCAN with spin–orbit coupling": 3.14}, {"member": "Zr5Sb4 (P6_3/mcm)", "note": "In HSE06 the program warned of a possible lower state, with a gap or unpaired spins, though true metals can get that warning too. None was searched for. The mean Hall coefficient's sign depends on the scattering: r²SCAN's for equal paths is the opposite of that for equal times, and so may be wrong. In r²SCAN its bands' parts of the mean Hall coefficient for equal paths nearly cancel, so unequal scattering could change even its sign. In r²SCAN its ρλ differs 2.1-fold between directions, so a polycrystal's Hall coefficient can lie far from this mean.", "r²SCAN": -3.47, "PBEsol": -4.32, "LAK": -4.17, "HSE06": -3.76, "r²SCAN with spin–orbit coupling": -4.21}], "agreement": {"margin": 0.05, "all methods": {"on_each_member's_sign": {"agree": 3, "disagree": 0}, "on_each_pair's_order": {"agree": 3, "disagree": 0}}, "PBEsol against r²SCAN": {"on_each_member's_sign": {"agree": 3, "disagree": 0}, "on_each_pair's_order": {"agree": 3, "disagree": 0}, "mean_difference": 0.177, "mean_absolute_difference_as_percent_of_the_mean_size": 23.4, "mean_absolute_difference_in_changes_between_members_as_percent_of_their_mean_size": 22.1}, "LAK against r²SCAN": {"on_each_member's_sign": {"agree": 3, "disagree": 0}, "on_each_pair's_order": {"agree": 3, "disagree": 0}, "mean_difference": -0.133, "mean_absolute_difference_as_percent_of_the_mean_size": 12.6, "mean_absolute_difference_in_changes_between_members_as_percent_of_their_mean_size": 15.8}, "HSE06 against r²SCAN": {"on_each_member's_sign": {"agree": 3, "disagree": 0}, "on_each_pair's_order": {"agree": 3, "disagree": 0}, "mean_difference": -0.703, "mean_absolute_difference_as_percent_of_the_mean_size": 22.2, "mean_absolute_difference_in_changes_between_members_as_percent_of_their_mean_size": 12.3}, "r²SCAN with spin–orbit coupling against r²SCAN": {"on_each_member's_sign": {"agree": 3, "disagree": 0}, "on_each_pair's_order": {"agree": 3, "disagree": 0}, "mean_difference": 0.0267, "mean_absolute_difference_as_percent_of_the_mean_size": 16.4, "mean_absolute_difference_in_changes_between_members_as_percent_of_their_mean_size": 19.2}}}, {"quantity": "the transverse magnetoresistance at 295 K, in 10 T and for a path of 10 nm, in %", "methods_and_checks": ["Plane-wave PAW DFT, on perfect crystals at zero pressure, some of which may really be disordered, or stable only at another pressure or temperature. The main method is r²SCAN. Every method takes the main one's 0 K lattice. The transport is semiclassical, and the scattering isn't calculated: all states are assumed to have equal paths. It's a mean over three axes at right angles, and has no lab check."], "members": [{"member": "Zr5Al4 (P6_3/mcm)", "note": "In HSE06 the program warned of a possible lower state, with a gap or unpaired spins, though true metals can get that warning too. None was searched for.", "r²SCAN": 3.3, "PBEsol": 3.4, "LAK": 3.4, "HSE06": 3.3, "r²SCAN with spin–orbit coupling": 3.3}, {"member": "Zr5Sn4 (P6_3/mcm)", "note": "In HSE06 the program warned of a possible lower state, with a gap or unpaired spins, though true metals can get that warning too. None was searched for.", "r²SCAN": 5.2, "PBEsol": 5.4, "LAK": 5.1, "HSE06": 5.0, "r²SCAN with spin–orbit coupling": 5.1}, {"member": "Zr5Sb4 (P6_3/mcm)", "note": "In HSE06 the program warned of a possible lower state, with a gap or unpaired spins, though true metals can get that warning too. None was searched for.", "r²SCAN": 4.1, "PBEsol": 4.4, "LAK": 4.2, "HSE06": 4.0, "r²SCAN with spin–orbit coupling": 3.6}], "agreement": {"margin": 0.01, "all methods": {"on_each_member's_sign": {"agree": 3, "disagree": 0}, "on_each_pair's_order": {"agree": 3, "disagree": 0}}, "PBEsol against r²SCAN": {"on_each_member's_sign": {"agree": 3, "disagree": 0}, "on_each_pair's_order": {"agree": 3, "disagree": 0}, "mean_difference": 0.2, "mean_absolute_difference_as_percent_of_the_mean_size": 4.8, "mean_absolute_difference_in_changes_between_members_as_percent_of_their_mean_size": 10.5}, "LAK against r²SCAN": {"on_each_member's_sign": {"agree": 3, "disagree": 0}, "on_each_pair's_order": {"agree": 3, "disagree": 0}, "mean_difference": 0.0333, "mean_absolute_difference_as_percent_of_the_mean_size": 2.4, "mean_absolute_difference_in_changes_between_members_as_percent_of_their_mean_size": 10.5}, "HSE06 against r²SCAN": {"on_each_member's_sign": {"agree": 3, "disagree": 0}, "on_each_pair's_order": {"agree": 3, "disagree": 0}, "mean_difference": -0.1, "mean_absolute_difference_as_percent_of_the_mean_size": 2.4, "mean_absolute_difference_in_changes_between_members_as_percent_of_their_mean_size": 10.5}, "r²SCAN with spin–orbit coupling against r²SCAN": {"on_each_member's_sign": {"agree": 3, "disagree": 0}, "on_each_pair's_order": {"agree": 3, "disagree": 0}, "mean_difference": -0.2, "mean_absolute_difference_as_percent_of_the_mean_size": 4.8, "mean_absolute_difference_in_changes_between_members_as_percent_of_their_mean_size": 26.3}}}]}